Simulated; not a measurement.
{"film": "RuSi", "face": "CsCl-type RuSi(110)", "precursor": "RuO4", "co_reactants": ["SiH2Cl2"], "about": "A calculated cycle of thermal atomic layer deposition (ALD), in growth on one face of the film itself, so it says nothing of nucleation on another material. Its values are calculated, and use a measurement only where they say so. The precursor and the process may never have been tried, and volatility wasn't calculated. * marks an adsorbed species, (g) a gas and (s) a solid. Formulas show which atoms are joined, and no multiple bonds.", "caveat": "In rev-vdW-DF2's tests of this slab with Cl, CO and an adatom, a finer k-mesh than the energies' moved an energy of adsorption by up to 0.03 eV (1.5%), a wider cell (where the site was the same) by 0.02 eV (1.1%), and more held layers by 0.04 eV (2.2%), where the percentages are of those energies' mean size. The film is taken to be this form of the crystal, though it may grow in another, or be amorphous.", "conditions": "RuO4 at 10 Pa for 2 s, then SiH2Cl2 at 100 Pa for 10 s, each followed by 5 s in vacuum.", "method": {"slab": "The slab was cut from the crystal at rev-vdW-DF2's lattice (a = 2.931 Å), and is 6.3 Å thick, with its lowest 50% of atoms held and Ru and Si outermost. In rev-vdW-DF2 it had the lowest surface energy of 8 endings of 5 low-index faces that aren't polar, each in its smallest cell, at chemical potentials midway between those of the film's equilibria with its two neighbouring solids.", "dft": "Plane-wave PAW DFT in our DFT code. Each adsorbed fragment and each step was calculated alone on a slab about 11 to 14 Å wide. Learned potentials proposed poses and paths, and rev-vdW-DF2 gave the structures and the adsorbates' harmonic vibrations. r²SCAN+rVV10, optB88-vdW and RPBE are single points on those. optB88-vdW is close kin to rev-vdW-DF2, so their agreement shows little. RPBE has no dispersion, and can leave a molecule unbound on those structures, which acts as a false barrier to its landing, so its kinetics means little for bulky precursors.", "network": "The steps were listed by rule: the loss of each ligand, the scissions of small fragments, chosen transfers of H and of ligands, and the ways to volatile products. A step outside that list may be faster. A metal complex or silane that any of our cycles doses is taken only in the pose in which it lands, even where a step makes it on the face. Some have a form that is lower by 0.2 to about 2 eV, so such a step can be far too slow.", "rates": "Harmonic transition-state theory, on the adsorbates' own modes less a saddle's lowest, with those under 50 cm⁻¹ raised to that, and ideal gases with their full entropy. There's no tunnelling, and equivalent paths count once. Diffusion and a molecule's landing in its adsorbed state are assumed to have no barrier. An atom joins or leaves a solid, with no barrier, as a bare adatom. On a flat face a lone one usually lies well above the solid, so the last ligand may leave more easily at a real step or island. A metal atom can also do so with one of the face's O, as at a kink, and in a further run with one halogen. Either can give etching, which may or may not be real. Where DFT's layers of a compound film's own elements, or of Al or Zn, gather into islands, atoms also pass straight between those and the solids, which can speed etching as well as growth, though a step's values are a lone adatom's. Other atoms first have to leave theirs.", "simulation": "Our own mean-field rate equations, with 15 sites a nm² and nothing fitted to measurements, ran from the clean face for up to 100 cycles. Residues can go on building up for thousands, so even a growth that isn't marked as still changing may later fall, or stop. By-products never return, one with a metal, Si or B but no C or H leaves no faster than its vapour pressure in that functional allows (where it isn't also a reactant, and the calculated solids and 100 Pa of O2 can make it up; RPBE's is often many powers of ten above the others', and can give false etching), and the face keeps its structure. In a cycle, residues stay on top and block the face, and a solid that their chemical potentials favour is only noted. The precursor was also run by itself, on the steps that all its cycles on this face share, and once more with its metal's carbides, nitrides, oxides and phosphides free to grow and one atomic layer of the film within reach. Any carbon of its own can also become graphite, with no barrier, in a third such run, and in no other. In those three its own O, and its N except on a nitride, are crowded as its other fragments are. No other solid has a surface of its own, so the model can miss the growth of an oxide that ends a real window. The cycles ended sooner only where they repeated exactly, or were very slow to integrate. Any others are marked as still changing if their deposit varied by over 5% plus 0.005 atoms a nm² in the last 30, unless they swing. A swing's mean can depend on the time steps. The metal and each calculated compound of the film's two elements can grow, with no barrier to nucleation or to mixing, though a bare metal atom reaches a compound only through its pure solid, and one atomic layer of the earlier film can react in each cycle, or in the whole of a reactant's run by itself. Many windows rest on that depth. Si or B that nothing takes up stays adsorbed, so its dose limits itself by assumption. Bare foreign adatoms that are under 1e-20 a site name no solid, unless the face also holds islands of them, or bare carbon chains. A gas whose solids weren't calculated is assumed to have another halide's vapour pressure: RuCl3 takes RuI3's. In rev-vdW-DF2 at 300 °C, 37 pairs of one metal's like chlorides, bromides and iodides, of which at least one was under 100 Pa, differed by a mean 0.8 powers of ten (6% of the free energy of vaporisation), and Mo's and Rh's fluorides by up to 4.", "crowding": "A fragment's binding weakens as in DFT's layers of it, or of one with the same two or more atoms other than H, and steeply beyond the densest, which a small cell can make too sharp for a large ligand. Any other, and NH3, is raised by the layer's spreading pressure times its van der Waals footprint, and if it's volatile by at most its binding. Any attraction in DFT's layers is left out, unless single atoms gather into islands. A gas with a calculated vapour pressure counts as volatile above 1e-4 Pa, a sharp switch that can itself start or stop the growth. Only this cycle's own layers lend their curves, so another cycle on this face may crowd the same fragment differently. A molecule that may lie on top of the layer takes almost no room, so one that evaporates slowly can pile up past a layer. A metal complex's saddle is raised as its reactants are, and any other by the mean of its two sides. There are no hydrogen bonds between unlike species, so NH3 and H2O are hindered too much. In 5678 of our rev-vdW-DF2 calculations of a fragment or a saddle in a layer of another, made after this rule was chosen, the mean rise was 0.52 eV, and 0.80 eV by this rule, whose mean error was 0.50 eV (77% of the rises' mean size). 40% of those layers were of O, CO, Cl or F, and 75% on pure metals. A full layer can jam, since a step's products need their whole size in it, which can give a false lack of growth. Growth can be very sensitive to those sizes: making one residue 7% smaller cut one cycle's a hundredfold, and giving fragments that differ only in H their own sizes, in place of one, moved some onsets by over 200 K, in several functionals alike. The model also assumes that H crowds only H, that bare metal atoms crowd only each other, that a co-reactant's own O, N, halogen, Si, B, Al or Zn species crowd only each other (but for O beside a halide or oxide precursor), and that all the rest crowd each other. In DFT's layers those groups do crowd each other. The assumption stands in for a real layer's defects and for reactions on top of it, so the groups' amounts can add up to more than a real face holds. One further run has a single group."}, "checks_against_measurements": ["This model missed our pass mark against published processes (70% of each outcome right, and temperatures within 50 K, better than guessing their median and 75% in order). So did an earlier version, whose cases guided its changes. It ran at its own doses, on flat faces, and is fitted to no case, but wasn't built blind to any. Growth counted, self-limited or not, at any temperature that the paper tried, unless one foreign solid stayed favoured. The figures are rev-vdW-DF2's. Its new cases are too few for a pass. Of 6 processes that grew the metal, it grew it in 3, but all of those are just old cases with one more dose. In 6 that grew an oxide or a nitride, it grew no metal, but nothing else either. For 7 precursors, its temperatures of decomposition were a mean 219 K from the published ones (42% of the absolute temperature; +162 K with its sign), or 120 K (23%; +40 K) if their carbon can become graphite, against 85 K for guessing their median. Many of the published ones are only upper bounds, and one is disputed. On the old cases, which are no test of the changes, it grew the metal in 19 of the 24 that did (RPBE in 4, and rev-vdW-DF2 in 2 if every adsorbate crowds every other), and wrongly in 3 of the 11 that didn't. It was off by 78 K (16%; +58 K) in 18 lowest reported temperatures of growth, against 47 K for guessing, and by 267 K (50%; +255 K) in 8 of decomposition, or 126 K (24%; +37 K) with graphite, against 86 K. Temperatures outside 50 to 650 °C count as those ends, and without graphite 9 of the 15 precursors didn't decompose below 650 °C. Most of the processes that grew the metal burn the ligands of Ru, Rh or Ir, and none confirms the model's growth from a chloride, or of a silicide or an aluminide.", "Against the tabulated enthalpies of 26 whole reactions of 12 precursors (halides, carbonyls and RuO₄), for each molecule of precursor, the mean absolute error was 1.57 eV (47% of the mean size) in rev-vdW-DF2, 1.59 (47%) in r²SCAN+rVV10, 1.94 (57%) in optB88-vdW and 1.76 (52%) in RPBE. Every one was too far uphill in every method, so the methods' spread doesn't show this error. VASP repeated three of them in all but RPBE, and was a further 0.05 to 0.36 eV uphill (2% to 13% of the error). In rev-vdW-DF2, 93 differences between them of over 0.3 eV (5.1 on average) were 15% off, and 95% had the right sign. So rev-vdW-DF2 missed our pass mark (0.5 eV and 15%). For 3 that burn two precursors' ligands, the mean absolute error was 5.53 eV (8.9% of the mean size) in rev-vdW-DF2, 4.46 (7.1%) in r²SCAN+rVV10, 5.67 (9.1%) in optB88-vdW and 4.88 (7.8%) in RPBE. So rev-vdW-DF2 missed our pass mark (the same).", "Against 15 barriers of small molecules on Ru, Rh, Ir and NiAl, derived from measurements (three are those of functionals that match molecular beams, one of them RPBE), the mean absolute error was 0.41 eV (46% of the mean size) in rev-vdW-DF2, 0.50 (55%) in r²SCAN+rVV10, 0.35 (39%) in optB88-vdW and 0.16 (18%) in RPBE. On average rev-vdW-DF2 put the 7 from the gas 0.56 eV (77%) too low, the 5 splittings on the surface 0.29 eV (31%) too low and the 3 recombinations 0.28 eV (22%) too high. In rev-vdW-DF2, 29 differences between them of over 0.2 eV (0.87 on average) were 58% off, and 86% had the right sign. So rev-vdW-DF2 missed our pass mark (0.2 eV and 25%, with differences under 50% off and 85% right in sign). RPBE met it. Trends between faces are barely tested. No measured case had a halogen, a precursor or a large ligand, or was on Mo or a silicide.", "Against 9 binding energies of H, O and small molecules on Ru, Rh and Ir, derived from measurements, the mean absolute error was 0.33 eV (29% of the mean size) in rev-vdW-DF2, 0.49 (43%) in r²SCAN+rVV10, 0.33 (29%) in optB88-vdW and 0.29 (25%) in RPBE. In rev-vdW-DF2, all of them were too strong. RPBE's error is mostly that of NH₃ and two alkanes, which it binds too weakly or not at all. In rev-vdW-DF2, 7 differences between them of over 0.2 eV (0.61 on average) were 25% off, and 100% had the right sign. So rev-vdW-DF2 missed our pass mark (0.2 eV and 25%, with differences under 50% off and 85% right in sign). Trends between faces are barely tested. No measured case had a halogen, a precursor or a large ligand, or was on Mo or a compound."], "this_network": {"fragments": 43, "steps": {"with a saddle": 52, "with no saddle on their lowest proposed path": 2, "with an estimated top": 1, "dropped, since a fragment of theirs falls apart by itself": 1, "left out for want of a value": 4}, "layers": 9, "species_left_out_for_want_of_a_value": ["RuO3*"], "left_out": ["RuO3(OH)* → RuO3* + OH*", "RuO3(OH)* + H* → RuO3* + H2O*", "RuO3* → RuO2* + O*", "RuO4* → RuO3* + O*"]}, "how_steps_are_given": "Each functional's list is the reaction energy and the barrier (electronic, in eV), and log10 of the rate constant per second at 200, 300 and 400 °C. All are for the bare face, and count from reactants that lie apart, so crowding changes them. A rate is the constant times each reactant's coverage, and a landing's is for one site at its dose's pressure. The bonds and the prefactor are rev-vdW-DF2's, and the prefactor goes with the electronic barrier at 300 °C. The lists of fastest steps rank only scissions, chosen transfers and desorption, and not additions or most other reverse steps, which may be faster.", "cycle": {"no_result": "The steps that have a value don't close into a cycle that gives only the film and gases."}, "competing_reactions": {"fastest_steps_of_each_reactant_and_ligand": {"RuO4*": [{"step": "RuO4* → RuO4(g)", "rev-vdW-DF2": [4.74, 4.74, -32.5, -23.8, -17.7], "r²SCAN+rVV10": [5.44, 5.44, -39.9, -29.9, -22.9], "optB88-vdW": [5.25, 5.25, -37.9, -28.3, -21.6], "RPBE": [3.15, 3.15, -15.5, -9.8, -5.8], "log10_prefactor": 17.9}], "SiH2Cl2*": [{"step": "SiH2Cl2* → SiHCl2* + H*, with no saddle by assumption", "note": "Many starts of SiH2Cl2* fell apart as they relaxed on the learned potential PET-MAD, so the simulation lets it split and rejoin with no saddle, beside any path that has one. DFT didn't test that.", "reaction_energy_eV": {"rev-vdW-DF2": -0.05, "r²SCAN+rVV10": 0.0, "optB88-vdW": -0.08, "RPBE": -0.04}}, {"step": "SiH2Cl2* → SiHCl2* + H*", "rev-vdW-DF2": [-0.05, 0.29, 10.8, 11.3, 11.6], "r²SCAN+rVV10": [0.0, 0.39, 9.8, 10.4, 10.9], "optB88-vdW": [-0.08, 0.28, 10.8, 11.3, 11.7], "RPBE": [-0.04, 0.33, 10.4, 10.9, 11.3], "bonds_at_the_saddle": "Si–H 3.25 Å", "log10_prefactor": 13.8}, {"step": "SiH2Cl2* → SiH2Cl* + Cl*", "rev-vdW-DF2": [0.29, 0.94, 2.9, 4.7, 5.9], "r²SCAN+rVV10": [0.38, 1.03, 1.9, 3.8, 5.2], "optB88-vdW": [0.24, 0.88, 3.5, 5.2, 6.3], "RPBE": [0.38, 1.0, 2.2, 4.1, 5.4], "bonds_at_the_saddle": "Si–Cl 2.88 Å", "log10_prefactor": 12.9}, {"step": "SiH2Cl2* → SiH2Cl2(g)", "rev-vdW-DF2": [1.69, 1.69, -1.0, 2.0, 4.2], "r²SCAN+rVV10": [1.89, 1.89, -3.2, 0.2, 2.6], "optB88-vdW": [1.51, 1.51, 0.8, 3.6, 5.5], "RPBE": [0.79, 0.79, 8.6, 10.0, 10.9], "log10_prefactor": 16.9}]}, "by_thermodynamics": {"about": "Each reactant's most favourable overall reaction by itself or with the film, whatever its rate, among the calculated solids and this network's gases, by rev-vdW-DF2's free energy at 300 °C.", "RuO4": {"reaction": "2 RuSi(s) + RuO4(g) → 2 SiO2(s) + 3 Ru(s)", "electronic energy, and free energy at 200, 300 and 400 °C with each gas at 1 bar, in eV": {"rev-vdW-DF2": [-11.73, -10.51, -10.29, -10.06], "r²SCAN+rVV10": [-12.92, -11.7, -11.47, -11.25], "optB88-vdW": [-12.42, -11.2, -10.97, -10.75], "RPBE": [-9.77, -8.55, -8.32, -8.1]}, "agreement": "The functionals agree on the sign at 300 °C, where they differ by up to 3.15 eV, or 31% of its mean size."}, "SiH2Cl2": {"reaction": "RuSi(s) + SiH2Cl2(g) → 1/2 Ru2Si3(s) + 1/2 SiCl4(g) + H2(g)", "electronic energy, and free energy at 200, 300 and 400 °C with each gas at 1 bar, in eV": {"rev-vdW-DF2": [-0.4, -0.57, -0.59, -0.62], "r²SCAN+rVV10": [-0.33, -0.5, -0.53, -0.56], "optB88-vdW": [-0.39, -0.56, -0.59, -0.62], "RPBE": [-0.23, -0.4, -0.43, -0.46]}, "agreement": "The functionals agree on the sign at 300 °C, where they differ by up to 0.16 eV, or 30% of its mean size."}}, "decomposition_in_the_gas": {"method": "Single points in Gaussian bases in our DFT code, on PBE0-D3(BJ) structures, for the single steps that a search with the learned potential OrbMol-v2 found likeliest. Saddles have transition-state theory's rates, and bonds that break without one a ceiling, from rejoining at every collision. The rates are for 10 Pa of the vapour in 100 Pa of N2, and are forward ones alone, so less is lost where the products rejoin. Surfaces, chains and routes of several steps aren't counted, and can be far faster. Against 5 measured rates of silanes' and aluminium alkyls' eliminations at high pressure, the rates were off by a mean factor of 18.1 in ωB97M-V, 19.8 in PBE0-D3(BJ) and 86.0 in r²SCAN-D4. As free-energy barriers, in ωB97M-V, 8 differences between them of over 0.2 eV (0.68 on average) were 29% off, and 100% had the right sign. So ωB97M-V missed our pass mark (tenfold, with differences under 50% off and 85% right in sign). No transition metal's rate was checked, nor the slowing at low pressure. These rates aren't in the simulation.", "RuO4": {"fastest_at_400_°C": "RuO4 → RuO3 + O", "doubts": ["Some of these results are doubtful; see the notes after them."], "log10 of a ceiling on the calculated channels' forward rate per second at 200, 300 and 400 °C": {"ωB97M-V": [-20.2, -14.3, -10.3], "PBE0-D3(BJ)": [-25.2, -18.4, -13.7], "r²SCAN-D4": [-33.4, -25.1, -19.3], "ωB97M(2)": [-27.5, -20.3, -15.3], "CCSD(T)": [-25.0, -18.2, -13.6]}, "notes_on_the_results": {"doubts": ["The total lacks RuO4 → RuO2 + O2, which has no rate but may be faster."]}}, "SiH2Cl2": {"fastest_at_400_°C": "SiH2Cl2 → SiHCl + HCl", "log10 of the calculated channels' forward rate per second at 200, 300 and 400 °C": {"ωB97M-V": [-18.9, -13.3, -9.4], "PBE0-D3(BJ)": [-17.4, -12.1, -8.4], "r²SCAN-D4": [-18.2, -12.7, -8.9], "ωB97M(2)": [-19.7, -14.0, -10.0], "CCSD(T)": [-19.3, -13.6, -9.7]}}}}, "simulated_growth": {"no_result": "Whether it grows is unknown, since a step or a species that a cycle may need has no value."}}